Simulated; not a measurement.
{"formula": "K3AgPu2O9", "space_group": "P-3m1", "property": "effective masses", "method": {"name": "r²SCAN without spin–orbit coupling or phonons, as the bare bands' conductivity masses, averaged over each edge's carriers at 300 K", "program": "The DFT code and BoltzTraP2 26.3.1"}, "notes": ["A carrier's mass is the harmonic mean over directions.", "The distance to the next band is the least at one k-point, among the states within 0.1 eV of the edge.", "The moments are held in their order, which a real crystal may have lost at 300 K. Another order, even of nearly the same energy, can halve or double a heavy mass.", "In reality an actinide's 5f bands are much changed by spin–orbit coupling and by correlation, which are left out, so the figures for any edge that is made of them are only a rough guide.", "The remaining notes are on the crystal's structure and ground state.", "A partly filled 5f shell has several states in r²SCAN, and a calculation can end in one that is up to 0.1 eV per atom above the lowest, with another gap and another ranking of the magnetic orders.", "r²SCAN puts the filled 5f levels of plutonium too high and the empty ones too low, so the real gap may be much wider than r²SCAN's, as it was by 1.5 to 2 eV in our tests of three dioxides.", "With spin–orbit coupling a gap in r²SCAN is usually too narrow, so it needn't be nearer the real one than the gap without.", "r²SCAN can choose the wrong magnetic order, or give one to a crystal that really has none."], "caution": "Some of these results are doubtful; see the notes after them.", "values": {"electron_mass_mₑ": 4.5, "electron_masses_by_direction_mₑ": {"in the ab plane": 3.5, "along c": 11}, "electron_density_of_states_mass_mₑ": 6.3, "effective_density_of_conduction_states_at_300_K_per_cm3": 3.9e+20, "conduction_bottom_at": "A", "distance_to_the_next_conduction_band_of_its_spin_eV": 0.0, "hole_mass_mₑ": 4.3, "hole_masses_by_direction_mₑ": {"in the ab plane": 5.0, "along c": 3.4}, "hole_density_of_states_mass_mₑ": 7.4, "effective_density_of_valence_states_at_300_K_per_cm3": 5e+20, "valence_top_at": "M", "distance_to_the_next_valence_band_of_its_spin_eV": 0.0}, "structure": {"cell": {"a": 5.972, "c": 7.392}, "sites": [["K", "1a", 0, 0, 0], ["K", "2d", "1/3", "2/3", 0.35], ["Ag", "1b", 0, 0, 0.5], ["Pu", "2d", "1/3", "2/3", 0.8362], ["O", "3e", 0.5, 0, 0], ["O", "6i", 0.1804, 0.8196, 0.6875]], "relaxed_in": "r²SCAN", "starting_structure": "a calculated one from the Alexandria database"}, "ground_state": {"method": "r²SCAN", "program": "dft", "energy_above_hull_meV_per_atom": 37, "magnetic_order": "antiferromagnetic"}, "notes_on_the_results": {"notes": ["Two bands of one spin meet at the conduction bottom, to within 5 meV.", "The gap of these bands, 0.98 eV, is well under HSE06's, 2.04, so their edges may be other states than the real ones, or have other shapes.", "The remaining notes are on the crystal's structure and ground state.", "The ground state's moments on plutonium are the spins alone, without the orbital moments that spin–orbit coupling brings. The real moments on plutonium, and their order, may be quite different, or they may vanish."], "on_the_method": {"known_error": "We have no test on magnets or on bands as narrow as its electrons' and holes', whose masses depend strongly on the functional, and whose real carriers often hop as small polarons."}}, "run_times": {"this_property": ["r²SCAN single point with band energies, 5 runs (15 atoms, 240 k-points, spin-polarised): from 54 s (bands at 38 k-points) to 3.5 min (bands at 320 k-points) on 16 vCPUs (Intel Xeon), summing to 8.8 min.", "BoltzTraP2, band interpolation and Boltzmann transport (15 atoms, 12 bands, 257 irreducible k-points): 9 s on 4 vCPUs (AMD EPYC).", "Together these used 2.4 vCPU-hours."]}}